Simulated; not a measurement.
{"formula": "Y3Pt4Si2", "space_group": "C2/m", "property": "relaxed structure and formation energy", "method": {"name": "r²SCAN", "program": "our DFT code", "known_error": "On alloys and other crystals with few anions or none in our tests, it missed measured formation enthalpies by 0.05 eV per atom and volumes by 1.5% on average. Its competing phases and elements may have used any of our builds. Put on one zero, their energies agreed within 0.13 meV per atom in nine of ten, but about one magnetic run in fifty ended in another state."}, "notes": ["A learned potential took the relaxation's first steps, and DFT finished it. No distortion of lower symmetry was looked for, except any that an order of spins or orbitals brings, so the crystal may be unstable against one.", "The values with spin–orbit coupling rest on a further run, with no atom moved. All the others leave it out. In our tests on six compounds, our DFT code and VASP differed by 0.01 eV per atom on average in the coupling's effect on the formation energy.", "The hull is built from a list of measured and predicted phases of these elements, in the same method. Most of those were relaxed by a learned potential and then loosely by DFT, which in a few left the potential's cell as it was.", "In our tests the cohesive energies of 22 transition metals missed by 0.4 eV per atom on average, and a compound carries its elements' errors in proportion.", "The states at the Fermi level are averaged over about 0.1 eV.", "A label such as Y1 counts that element's sites, in the structure's order.", "The formation energy is relative to hcp Y (ferromagnetic in r²SCAN, unlike the real metal; the moments lower that metal by about 40 meV per Y atom), fcc Pt and diamond Si.", "Our list of phases has no other structure of this formula, so none was compared."], "values": {"formation_energy_eV_per_atom": -1.277, "energy_above_hull_meV_per_atom": 32, "cohesive_energy_eV_per_atom": 6.21, "band_gap_eV": 0.0, "states_at_fermi_level_per_eV_per_atom": 0.43, "unenhanced_sommerfeld_coefficient_mJ_per_K2_per_mol_of_atoms": 1.01, "density_g_per_cm3": 10.53, "volume_Å3_per_atom": 19.32, "magnetic_order": "none", "formation_energy_with_spin_orbit_eV_per_atom": -1.259, "band_gap_with_spin_orbit_eV": 0.0, "states_at_fermi_level_with_spin_orbit_per_eV_per_atom": 0.43, "dimensions_of_bonding": 3, "is_polar": false, "nearest_neighbours_Å": {"Pt–Si": 2.39, "Y–Pt": 2.9}, "neighbours": {"Y1": "8 Pt (4 at 3.00, 2 at 3.23 and 2 at 3.25 Å), 4 Si at 3.41 Å and 2 Y at 3.68 Å", "Y2": "8 Pt at 2.90 to 3.18 Å, 4 Si (1 at 3.02, 2 at 3.05 and 1 at 3.16 Å) and 2 Y at 3.39 and 3.68 Å", "Pt1": "3 Si (2 at 2.42 and 1 at 2.61 Å), 1 Pt at 2.94 Å and 6 Y at 3.10 to 3.25 Å", "Pt2": "1 Si at 2.39 Å, 2 Pt at 2.75 Å and 6 Y at 2.90 to 3.23 Å", "Si": "4 Pt (1 at 2.39, 2 at 2.42 and 1 at 2.61 Å) and 6 Y at 3.02 to 3.41 Å"}, "shortest_distances_of_other_pairs_Å": {"Si–Si": 3.5}, "lowest_mixture_of_other_formulas": [{"formula": "Y2Pt3Si2", "space_group": "Pbam", "share_of_atoms": 0.778, "formation_energy_eV_per_atom": -1.297, "structure_is_by_analogy": true}, {"formula": "YPt", "space_group": "Pnma", "share_of_atoms": 0.222, "formation_energy_eV_per_atom": -1.351, "structure_is_from": "the Materials Project"}], "energy_above_that_mixture_meV_per_atom": 32}, "structure": {"cell": {"a": 10.348, "b": 4.295, "c": 8.451, "beta": 112.17}, "sites": [["Y", "2a", 0, 0, 0], ["Y", "4i", 0.3639, 0, 0.3091], ["Pt", "4i", 0.0989, 0, 0.4129], ["Pt", "4i", 0.282, 0, 0.9201], ["Si", "4i", 0.3385, 0, 0.6704]], "relaxed_in": "r²SCAN", "before_relaxation": {"source": "a calculated one from the Alexandria database", "space_group": "C2/m", "cell": {"a": 10.352, "b": 4.314, "c": 8.526, "beta": 112.1}, "sites": [["Y", "2a", 0, 0, 0], ["Y", "4i", 0.3642, 0, 0.3084], ["Pt", "4i", 0.099, 0, 0.4139], ["Pt", "4i", 0.2823, 0, 0.9201], ["Si", "4i", 0.3374, 0, 0.6704]]}}, "notes_on_the_results": {"notes": ["The relaxed crystal is itself among the listed phases, one from Alexandria.", "No lower state came from starting with parallel spins."]}, "run_times": {"relaxation_and_ground_state": ["The learned potential PET-MAD, first guess at the structure, which DFT may not use (9 atoms): 11 s on 4 vCPUs (AMD EPYC).", "Our DFT code, r²SCAN single point, 2 runs (9 atoms): 6 s (192 k-points, light settings) and 13 s (64 k-points, spin-polarised) on 4 vCPUs (AMD EPYC).", "Our DFT code, r²SCAN single point, 3 runs (9 atoms): from 8 s (192 k-points, spin-polarised, light settings) to 12 s (576 k-points) on 16 vCPUs (AMD EPYC), summing to 28 s.", "Our DFT code, r²SCAN relaxation (9 atoms, 240 k-points, 6 steps): 17 s on 16 vCPUs (AMD EPYC).", "Our DFT code, r²SCAN single point with band energies (9 atoms, 288 k-points, bands at 414 k-points): 15 s on 16 vCPUs (AMD EPYC).", "Our DFT code, r²SCAN single point with density of states (9 atoms, 98 k-points, 784-point k-mesh for the density of states): 11 s on 16 vCPUs (AMD EPYC).", "Our DFT code, r²SCAN+SOC single point with density of states (9 atoms, 98 k-points, 784-point k-mesh for the density of states): 31 s on 16 vCPUs (AMD EPYC).", "Together these used 29 vCPU-minutes."]}}